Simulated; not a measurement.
{"material": "amorphous SiO₂/largely crystalline HfO₂ with an oxide layer of 75% Ba and 25% Ga", "family": "dipole layers between amorphous silica and largely crystalline hafnia", "design": {"dopant": "Ba", "codopant": "Ga", "share": 25}, "added_cations_1e14_per_cm2": {"Ba": 5.44, "Ga": 1.81}, "method": "Learned potentials made this structure. NEP89 quenched the two films, and PET-MAD relaxed them, and then, with every mass set to 25 u, melted the middle of the stack at 5000 K, held it at 3200 K for 4.5 ps, cooled it to 1400 K in 9 ps and then to 100 K, and relaxed it. r²SCAN at 500 eV (PAW, Γ point, dipole correction) then relaxed it for up to 12 steps, towards 0.12 eV/Å. Atoms tagged 0 stayed where the potentials put them, and those tagged 2 moved as one body. The undoped stacks' and crystalline oxides' values were calculated beforehand in the DFT code, with the same PAW files. A threshold shift is the vacuum step of a blank, which is the same stack with a layer of HfO₂, less this stack's.", "check_against_measurements": "This method missed its check: for six elements, differences between mean shifts were 0.32 V off, where 0.25 was allowed and predicting no change gives 0.44. That supports a large change's direction, and not its size. The other quantities are unchecked. No measured shift was compared for Ba. No measured shift was compared for Ga.", "limits": "There is no silicon channel, gate metal or fixed charge, and the layer was put at the interface by hand. The potentials have no explicit long-range electrostatics. PET-MAD's energies favour large dipoles more than r²SCAN's do, so it probably exaggerates differences between layers. The slab's free faces can set its gap. The melt's height is fixed by an assumed volume for each oxide, which the added thickness mostly repeats.", "note": "This is one small glass. Its step scatters from glass to glass by 0.6 to 1.2 V, depending on the layer, so only the mean of many is a prediction. A state's shares are as the DFT code divides it among the atoms, and another division would give other shares.", "zero_of_the_shifts": "The blank only adds HfO₂ to HfO₂, which should shift nothing, yet its vacuum step lies 0.26 ± 0.05 V from that of the stack with no layer, for an unknown cause. So the zero of these shifts is unsure by about that much, and those from the blank were mostly more negative than the measured ones.", "threshold_shift_of_all_cells_V": {"mean": -0.986, "standard_error": 0.088, "cells": 128, "mean_from_the_stack_with_no_layer": -0.721}, "r2SCAN": {"vacuum_step_hafnia_less_silica_eV": -0.338, "slab_gap_eV": 3.767, "highest_filled_state_shares": {"O": 0.96, "Si": 0.0, "Hf": 0.04, "Ba": 0.0, "Ga": 0.0}, "lowest_empty_state_shares": {"O": 0.63, "Si": 0.11, "Hf": 0.11, "Ba": 0.11, "Ga": 0.04}, "threshold_shift_V": -1.342, "largest_force_left_eV_per_angstrom": 0.121, "dopants": {"Ba": {"effective_coordination_number": 5.81, "oxygen_bond_angstrom": 2.74, "share_of_its_oxygens_on_Si": 0.5, "share_of_its_oxygens_on_Hf": 0.72}, "Ga": {"effective_coordination_number": 3.93, "oxygen_bond_angstrom": 1.847, "share_of_its_oxygens_on_Si": 0.29, "share_of_its_oxygens_on_Hf": 0.57}}, "Si_O_Si_bridges": 41, "oxygens_on_one_Si": 14, "O_O_bonds": 0}, "structure_from_the_learned_potentials": {"cell_angstrom": [10.5, 10.5, 30.0], "elements": "O O Si O O Si O Si Si O O O Si O O O O O O O O O O Si O O O O O Si Si O Si Si O O O O Si O O O O Si Si O Si Si Si O O Si Si O Si O O O Si O O O Si O Si O O Si O O O Si O O Hf O O O Hf O Hf O O O O O O Hf O O Hf O O O O O Hf O Hf O Hf O Hf O Hf Hf O Hf Hf Hf O Hf O O Hf O O Hf O Hf O Hf O O O O O O O O Hf Hf O Hf O O O O Hf O Hf O O O Ba O O Ba O Ba Ga Ga Ba O O O O O Ba Ba O", "tags": "10111001000001111011110001100110010111100010001010000010110100100001101012122121121112211211112112221122221222212121212211221221111211122221121211111111111111111", "positions_angstrom": [[6.466, 6.936, 11.222], [4.267, 9.809, 9.039], [2.594, 3.024, 10.532], [9.655, 8.2, 13.851], [10.085, 2.545, 13.984], [1.011, 0.326, 6.992], [6.202, 9.382, 7.118], [8.452, 9.209, 13.454], [4.406, 6.244, 7.46], [1.91, 1.123, 5.89], [3.037, 5.492, 7.851], [6.726, 3.792, 5.431], [10.164, 8.204, 6.879], [1.227, 6.461, 10.144], [8.551, 0.375, 13.517], [1.963, 2.359, 11.907], [8.571, 2.612, 11.897], [7.624, 4.59, 7.849], [2.204, 10.216, 10.872], [7.34, 9.015, 14.622], [3.202, 4.439, 11.028], [3.36, 1.698, 9.932], [8.337, 10.475, 8.109], [10.288, 6.881, 9.42], [7.386, 8.302, 9.157], [1.574, 3.627, 9.437], [7.936, 8.921, 11.913], [5.408, 3.419, 7.712], [9.9, 5.67, 8.414], [1.664, 0.667, 12.071], [5.073, 6.986, 12.097], [10.489, 1.35, 7.697], [3.357, 1.663, 6.417], [2.399, 5.942, 11.225], [8.288, 2.269, 6.777], [4.823, 4.855, 15.611], [3.738, 6.873, 11.139], [4.8, 3.086, 13.601], [7.704, 7.834, 10.691], [9.252, 4.658, 5.927], [2.946, 2.609, 7.698], [0.332, 9.541, 6.266], [2.524, 0.511, 13.419], [2.288, 4.052, 8.026], [7.985, 3.82, 6.459], [8.599, 2.178, 9.413], [7.496, 2.374, 10.608], [4.647, 9.438, 7.498], [2.928, 0.152, 9.464], [0.233, 6.815, 6.244], [1.908, 10.267, 8.216], [6.268, 4.406, 8.702], [8.918, 1.454, 8.015], [4.84, 5.424, 6.094], [0.55, 5.529, 17.159], [10.433, 8.205, 8.493], [0.061, 0.659, 12.074], [6.652, 3.763, 10.148], [7.622, 9.087, 7.772], [9.134, 7.008, 10.589], [4.16, 0.255, 6.645], [5.475, 5.844, 8.669], [9.453, 1.602, 12.863], [4.175, 7.852, 7.251], [10.364, 5.351, 6.882], [8.543, 8.26, 6.719], [1.026, 4.237, 7.025], [5.557, 4.478, 14.128], [7.12, 4.384, 14.444], [4.233, 2.712, 5.501], [6.517, 1.22, 11.002], [5.255, 3.833, 6.116], [8.565, 0.2, 17.363], [6.629, 0.852, 24.509], [6.513, 2.735, 20.372], [6.632, 4.351, 24.519], [1.378, 0.85, 24.51], [8.339, 9.182, 19.64], [2.674, 9.592, 24.141], [0.189, 7.922, 20.826], [6.564, 5.901, 20.463], [9.4, 2.6, 22.75], [5.4, 0.974, 20.911], [9.676, 4.703, 17.41], [2.876, 0.035, 17.981], [9.071, 7.852, 24.562], [6.678, 6.098, 22.557], [2.949, 2.498, 13.987], [5.266, 4.338, 20.91], [6.674, 9.602, 22.552], [9.573, 7.732, 19.021], [7.827, 4.232, 20.91], [3.096, 8.332, 20.006], [1.143, 9.017, 15.731], [6.678, 2.608, 22.555], [5.927, 0.48, 16.126], [9.245, 4.106, 19.446], [1.426, 6.096, 22.557], [2.676, 2.596, 24.143], [6.63, 7.853, 24.511], [6.628, 9.901, 20.46], [7.869, 1.106, 20.293], [7.926, 9.598, 24.136], [4.146, 9.594, 22.75], [0.012, 0.85, 23.036], [7.927, 2.598, 24.14], [7.268, 3.383, 18.614], [7.926, 6.099, 24.142], [2.675, 6.094, 24.145], [0.011, 7.849, 23.036], [3.82, 7.846, 24.567], [4.521, 0.924, 17.498], [3.824, 4.344, 24.569], [8.276, 6.216, 19.336], [5.26, 7.846, 23.04], [0.113, 4.438, 20.779], [4.149, 6.096, 22.757], [9.489, 0.556, 19.207], [1.378, 7.846, 24.512], [0.015, 4.349, 23.04], [3.504, 1.912, 15.842], [1.491, 9.374, 20.502], [9.071, 0.846, 24.561], [9.398, 9.6, 22.744], [6.02, 7.959, 17.094], [3.819, 0.841, 24.563], [1.429, 2.606, 22.556], [5.856, 7.918, 20.728], [2.296, 4.018, 14.918], [3.192, 7.806, 17.27], [4.623, 7.987, 18.632], [5.265, 4.348, 23.044], [4.413, 2.793, 18.132], [3.452, 3.807, 16.645], [0.294, 0.531, 20.789], [4.151, 2.598, 22.756], [1.424, 9.597, 22.554], [9.074, 4.347, 24.563], [5.26, 0.846, 23.037], [5.222, 6.102, 18.922], [7.177, 9.459, 16.588], [1.382, 4.348, 24.518], [5.599, 9.96, 18.668], [9.399, 6.099, 22.753], [8.547, 2.432, 16.23], [1.901, 4.667, 17.52], [5.102, 5.676, 13.113], [2.973, 7.202, 14.631], [0.424, 6.207, 15.664], [7.077, 5.698, 16.882], [1.895, 9.138, 17.358], [10.183, 7.973, 15.629], [9.842, 5.11, 13.238], [0.636, 6.673, 18.307], [8.902, 7.954, 16.97], [4.861, 8.272, 13.003], [1.683, 5.922, 12.648], [9.885, 2.367, 18.657], [2.458, 5.406, 20.284], [5.584, 0.194, 13.036], [0.465, 9.411, 18.652]]}, "structure_after_r2SCAN": {"cell_angstrom": [10.5, 10.5, 30.0], "elements": "O O Si O O Si O Si Si O O O Si O O O O O O O O O O Si O O O O O Si Si O Si Si O O O O Si O O O O Si Si O Si Si Si O O Si Si O Si O O O Si O O O Si O Si O O Si O O O Si O O Hf O O O Hf O Hf O O O O O O Hf O O Hf O O O O O Hf O Hf O Hf O Hf O Hf Hf O Hf Hf Hf O Hf O O Hf O O Hf O Hf O Hf O O O O O O O O Hf Hf O Hf O O O O Hf O Hf O O O Ba O O Ba O Ba Ga Ga Ba O O O O O Ba Ba O", "tags": "10111001000001111011110001100110010111100010001010000010110100100001101012122121121112211211112112221122221222212121212211221221111211122221121211111111111111111", "positions_angstrom": [[6.47, 6.914, 11.248], [4.267, 9.809, 9.039], [2.521, 2.988, 10.532], [9.14, 8.226, 13.738], [10.365, 2.378, 13.733], [1.011, 0.326, 6.992], [6.202, 9.382, 7.118], [8.094, 9.38, 13.317], [4.406, 6.244, 7.46], [1.91, 1.123, 5.89], [3.037, 5.492, 7.851], [6.726, 3.792, 5.431], [10.164, 8.204, 6.879], [1.206, 6.43, 10.119], [8.479, 0.491, 13.445], [1.753, 2.238, 11.763], [8.585, 2.69, 11.877], [7.624, 4.59, 7.849], [2.183, 10.123, 10.811], [6.871, 9.382, 14.379], [3.079, 4.409, 11.057], [3.347, 1.676, 9.946], [8.337, 10.475, 8.109], [10.288, 6.881, 9.42], [7.386, 8.302, 9.157], [1.542, 3.594, 9.403], [7.755, 9.095, 11.742], [5.408, 3.419, 7.712], [9.9, 5.67, 8.414], [1.484, 0.549, 11.934], [4.991, 6.993, 11.999], [10.489, 1.35, 7.697], [3.357, 1.663, 6.417], [2.42, 5.972, 11.17], [8.288, 2.269, 6.777], [4.113, 5.032, 15.422], [3.768, 6.834, 10.899], [3.903, 3.154, 13.541], [7.663, 7.855, 10.685], [9.252, 4.658, 5.927], [2.946, 2.609, 7.698], [0.332, 9.541, 6.266], [2.177, 0.384, 13.361], [2.288, 4.052, 8.026], [7.985, 3.82, 6.459], [8.599, 2.178, 9.413], [7.497, 2.428, 10.608], [4.647, 9.438, 7.498], [2.928, 0.137, 9.454], [0.233, 6.815, 6.244], [1.908, 10.267, 8.216], [6.268, 4.406, 8.702], [8.918, 1.454, 8.015], [4.84, 5.424, 6.094], [-0.003, 5.814, 16.976], [10.433, 8.205, 8.493], [-0.117, 0.541, 11.778], [6.664, 3.807, 10.147], [7.622, 9.087, 7.772], [9.129, 7.057, 10.594], [4.16, 0.255, 6.645], [5.475, 5.844, 8.669], [9.446, 1.554, 12.683], [4.175, 7.852, 7.251], [10.364, 5.351, 6.882], [8.543, 8.26, 6.719], [1.026, 4.237, 7.025], [4.863, 4.409, 14.032], [6.346, 4.022, 14.494], [4.233, 2.712, 5.501], [6.499, 1.3, 11.014], [5.255, 3.833, 6.116], [7.824, 0.488, 17.098], [5.892, 1.177, 24.173], [5.742, 3.043, 19.954], [5.896, 4.676, 24.183], [0.641, 1.175, 24.174], [7.668, 9.47, 19.373], [1.937, 9.917, 23.805], [-0.485, 8.264, 20.527], [5.879, 6.189, 20.148], [8.662, 2.925, 22.414], [4.673, 1.259, 20.527], [9.102, 4.991, 17.096], [2.259, 0.216, 18.022], [8.334, 8.177, 24.226], [5.94, 6.423, 22.222], [2.018, 2.476, 14.025], [4.548, 4.658, 20.571], [5.937, 9.927, 22.216], [8.897, 8.008, 18.784], [7.088, 4.507, 20.536], [2.398, 8.502, 19.748], [0.507, 9.415, 15.537], [5.942, 2.933, 22.22], [5.108, 0.603, 15.819], [8.555, 4.378, 19.12], [0.689, 6.421, 22.222], [1.939, 2.921, 23.808], [5.893, 8.178, 24.175], [5.965, 10.211, 20.165], [7.147, 1.433, 19.959], [7.189, 9.923, 23.8], [3.409, 9.919, 22.414], [-0.725, 1.175, 22.7], [7.19, 2.923, 23.804], [6.631, 3.658, 18.229], [7.19, 6.424, 23.807], [1.938, 6.418, 23.809], [-0.726, 8.174, 22.701], [3.082, 8.171, 24.232], [3.857, 1.122, 17.335], [3.087, 4.669, 24.234], [7.591, 6.493, 19.014], [4.523, 8.171, 22.704], [-0.616, 4.762, 20.46], [3.412, 6.421, 22.421], [8.79, 0.853, 18.938], [0.641, 8.171, 24.177], [-0.722, 4.674, 22.704], [2.647, 2.037, 15.877], [0.86, 9.703, 20.184], [8.334, 1.171, 24.225], [8.661, 9.925, 22.408], [5.249, 8.168, 16.669], [3.082, 1.166, 24.227], [0.692, 2.931, 22.22], [5.152, 8.221, 20.382], [1.557, 4.151, 14.866], [2.499, 8.092, 17.041], [3.973, 8.244, 18.369], [4.528, 4.673, 22.708], [3.9, 2.999, 17.97], [2.788, 4.006, 16.518], [-0.404, 0.843, 20.482], [3.414, 2.923, 22.42], [0.688, 9.922, 22.218], [8.337, 4.672, 24.228], [4.523, 1.171, 22.702], [4.58, 6.368, 18.578], [6.473, 9.699, 16.35], [0.645, 4.674, 24.182], [5.039, 10.14, 18.317], [8.662, 6.424, 22.418], [8.073, 2.646, 15.924], [1.316, 4.947, 17.421], [4.888, 5.691, 13.004], [2.782, 7.704, 14.52], [0.019, 6.515, 15.494], [6.43, 5.917, 16.566], [1.238, 9.436, 17.176], [9.657, 8.221, 15.512], [10.006, 5.326, 13.199], [-0.006, 6.979, 18.093], [8.253, 8.211, 16.724], [4.716, 8.333, 12.807], [1.762, 6.137, 12.614], [9.237, 2.64, 18.337], [1.776, 5.745, 20.041], [5.126, 0.432, 12.894], [-0.236, 9.715, 18.373]]}, "run_times": ["melt and quench of 2 cells with the learned potential PET-MAD, 64 runs (161 atoms): 2,061 to 5,702 s each on 4 vCPUs (AMD EPYC, Intel Xeon).", "r²SCAN relaxation, 128 runs (161 atoms): 118 to 1,322 s each on 16 vCPUs (AMD EPYC, Intel Xeon).", "HSE06 single point, 4 runs (161 atoms): 533 to 965 s each on 16 vCPUs (AMD EPYC, Intel Xeon)."]}